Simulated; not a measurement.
{"series": "Responses to fields and strains: GaN with n Ca on cation sites and n Si on cation sites, in a cell of 48 formula units, stress-free", "what_changes": "the number n", "about": "These values are gathered from the members' own records, and the series may have further members that aren't given here. A pair of members is compared in the methods that have both. The methods disagree on it if two put it in opposite orders, each by more than any stated margin, and it's otherwise too close to tell if one is within that margin. Signs are counted likewise. A percentage is null where the mean size is within the margin. Agreement between methods doesn't show that they're right.", "quantities": [{"quantity": "the wurtzite phase's static permittivity along c", "methods_and_checks": ["DFT, for one domain at 0 K, from structures that the learned potential PET-MAD proposed. Each functional has its own relaxations. Against measurements, the static permittivity of stress-free cells in r²SCAN+rVV10 had errors of +0 to +1% (2 values) in GaN."], "members": [{"member": "n = 0 (Ga48N48)", "r²SCAN+rVV10": 10.54, "r²SCAN": 10.63, "PBEsol": 11.19, "LDA": 10.7, "HSE06": 10.28}, {"member": "n = 2 (Ga44Ca2Si2N48)", "r²SCAN+rVV10": 10.69, "r²SCAN": 10.78, "PBEsol": 11.35, "LDA": 10.88, "HSE06": 10.43}, {"member": "n = 4 (Ga40Ca4Si4N48)", "r²SCAN+rVV10": 11.01, "r²SCAN": 11.1, "PBEsol": 11.7, "LDA": 11.25, "HSE06": 10.72}, {"member": "n = 6 (Ga36Ca6Si6N48)", "r²SCAN+rVV10": 11.09, "r²SCAN": 11.2, "PBEsol": 11.8, "LDA": 11.34, "HSE06": 10.84}, {"member": "n = 8 (Ga32Ca8Si8N48)", "r²SCAN+rVV10": 11.89, "r²SCAN": 12.23, "PBEsol": 12.59, "LDA": 12.01, "HSE06": 12.05}, {"member": "n = 12 (Ga24Ca12Si12N48)", "r²SCAN+rVV10": 11.91, "r²SCAN": 12.01, "PBEsol": 12.62, "LDA": 12.21, "HSE06": 11.6}], "agreement": {"margin": 0.05, "all methods": {"on_each_member's_sign": {"agree": 6, "disagree": 0}, "on_each_pair's_order": {"agree": 14, "disagree": 1}}, "r²SCAN against r²SCAN+rVV10": {"on_each_member's_sign": {"agree": 6, "disagree": 0}, "on_each_pair's_order": {"agree": 14, "disagree": 0, "too_close_to_tell": 1}, "mean_difference": 0.137, "mean_absolute_difference_as_percent_of_the_mean_size": 1.2, "mean_absolute_difference_in_changes_between_members_as_percent_of_their_mean_size": 12.5}, "PBEsol against r²SCAN+rVV10": {"on_each_member's_sign": {"agree": 6, "disagree": 0}, "on_each_pair's_order": {"agree": 14, "disagree": 0, "too_close_to_tell": 1}, "mean_difference": 0.687, "mean_absolute_difference_as_percent_of_the_mean_size": 6.1, "mean_absolute_difference_in_changes_between_members_as_percent_of_their_mean_size": 4.4}, "LDA against r²SCAN+rVV10": {"on_each_member's_sign": {"agree": 6, "disagree": 0}, "on_each_pair's_order": {"agree": 14, "disagree": 0, "too_close_to_tell": 1}, "mean_difference": 0.21, "mean_absolute_difference_as_percent_of_the_mean_size": 1.9, "mean_absolute_difference_in_changes_between_members_as_percent_of_their_mean_size": 11.6}, "HSE06 against r²SCAN+rVV10": {"on_each_member's_sign": {"agree": 6, "disagree": 0}, "on_each_pair's_order": {"agree": 14, "disagree": 0, "too_close_to_tell": 1}, "mean_difference": -0.202, "mean_absolute_difference_as_percent_of_the_mean_size": 2.3, "mean_absolute_difference_in_changes_between_members_as_percent_of_their_mean_size": 23.5}}}, {"quantity": "the wurtzite phase's e33, in C/m²", "methods_and_checks": ["DFT, for one domain at 0 K, from structures that the learned potential PET-MAD proposed. Each functional has its own relaxations. This quantity wasn't checked against measurements in GaN."], "members": [{"member": "n = 0 (Ga48N48)", "r²SCAN+rVV10": 0.79, "r²SCAN": 0.73, "PBEsol": 0.75, "LDA": 0.81, "HSE06": 0.77}, {"member": "n = 2 (Ga44Ca2Si2N48)", "r²SCAN+rVV10": 0.81, "r²SCAN": 0.75, "PBEsol": 0.78, "LDA": 0.84, "HSE06": 0.79}, {"member": "n = 4 (Ga40Ca4Si4N48)", "r²SCAN+rVV10": 0.8, "r²SCAN": 0.73, "PBEsol": 0.77, "LDA": 0.84, "HSE06": 0.77}, {"member": "n = 6 (Ga36Ca6Si6N48)", "r²SCAN+rVV10": 0.86, "r²SCAN": 0.79, "PBEsol": 0.85, "LDA": 0.92, "HSE06": 0.82}, {"member": "n = 8 (Ga32Ca8Si8N48)", "r²SCAN+rVV10": 0.74, "r²SCAN": 0.58, "PBEsol": 0.76, "LDA": 0.9, "HSE06": 0.53}, {"member": "n = 12 (Ga24Ca12Si12N48)", "r²SCAN+rVV10": 1.26, "r²SCAN": 1.2, "PBEsol": 1.26, "LDA": 1.33, "HSE06": 1.22}], "agreement": {"margin": 0.015, "all methods": {"on_each_member's_sign": {"agree": 6, "disagree": 0}, "on_each_pair's_order": {"agree": 10, "disagree": 3, "too_close_to_tell": 2}}, "r²SCAN against r²SCAN+rVV10": {"on_each_member's_sign": {"agree": 6, "disagree": 0}, "on_each_pair's_order": {"agree": 13, "disagree": 0, "too_close_to_tell": 2}, "mean_difference": -0.08, "mean_absolute_difference_as_percent_of_the_mean_size": 9.1, "mean_absolute_difference_in_changes_between_members_as_percent_of_their_mean_size": 19.1}, "PBEsol against r²SCAN+rVV10": {"on_each_member's_sign": {"agree": 6, "disagree": 0}, "on_each_pair's_order": {"agree": 11, "disagree": 0, "too_close_to_tell": 4}, "mean_difference": -0.015, "mean_absolute_difference_as_percent_of_the_mean_size": 2.5, "mean_absolute_difference_in_changes_between_members_as_percent_of_their_mean_size": 14.5}, "LDA against r²SCAN+rVV10": {"on_each_member's_sign": {"agree": 6, "disagree": 0}, "on_each_pair's_order": {"agree": 10, "disagree": 3, "too_close_to_tell": 2}, "mean_difference": 0.0633, "mean_absolute_difference_as_percent_of_the_mean_size": 7.2, "mean_absolute_difference_in_changes_between_members_as_percent_of_their_mean_size": 29.8}, "HSE06 against r²SCAN+rVV10": {"on_each_member's_sign": {"agree": 6, "disagree": 0}, "on_each_pair's_order": {"agree": 13, "disagree": 0, "too_close_to_tell": 2}, "mean_difference": -0.06, "mean_absolute_difference_as_percent_of_the_mean_size": 6.8, "mean_absolute_difference_in_changes_between_members_as_percent_of_their_mean_size": 36.2}}}, {"quantity": "the wurtzite phase's d33 with its plane clamped, in pm/V", "methods_and_checks": ["DFT, for one domain at 0 K, from structures that the learned potential PET-MAD proposed. Each functional has its own relaxations. This quantity wasn't checked against measurements in GaN."], "members": [{"member": "n = 0 (Ga48N48)", "r²SCAN+rVV10": 1.96, "r²SCAN": 1.82, "PBEsol": 1.96, "LDA": 1.98, "HSE06": 1.92}, {"member": "n = 2 (Ga44Ca2Si2N48)", "r²SCAN+rVV10": 2.16, "r²SCAN": 2.03, "PBEsol": 2.19, "LDA": 2.21, "HSE06": 2.12}, {"member": "n = 4 (Ga40Ca4Si4N48)", "r²SCAN+rVV10": 2.33, "r²SCAN": 2.15, "PBEsol": 2.39, "LDA": 2.44, "HSE06": 2.23}, {"member": "n = 6 (Ga36Ca6Si6N48)", "r²SCAN+rVV10": 2.7, "r²SCAN": 2.51, "PBEsol": 2.81, "LDA": 2.86, "HSE06": 2.56}, {"member": "n = 8 (Ga32Ca8Si8N48)", "r²SCAN+rVV10": 2.56, "r²SCAN": 2.06, "PBEsol": 2.8, "LDA": 3.06, "HSE06": 1.86}, {"member": "n = 12 (Ga24Ca12Si12N48)", "r²SCAN+rVV10": 4.9, "r²SCAN": 4.7, "PBEsol": 5.2, "LDA": 5.2, "HSE06": 4.72}], "agreement": {"margin": 0.05, "all methods": {"on_each_member's_sign": {"agree": 6, "disagree": 0}, "on_each_pair's_order": {"agree": 11, "disagree": 4}}, "r²SCAN against r²SCAN+rVV10": {"on_each_member's_sign": {"agree": 6, "disagree": 0}, "on_each_pair's_order": {"agree": 13, "disagree": 1, "too_close_to_tell": 1}, "mean_difference": -0.223, "mean_absolute_difference_as_percent_of_the_mean_size": 8.1, "mean_absolute_difference_in_changes_between_members_as_percent_of_their_mean_size": 12.3}, "PBEsol against r²SCAN+rVV10": {"on_each_member's_sign": {"agree": 6, "disagree": 0}, "on_each_pair's_order": {"agree": 14, "disagree": 0, "too_close_to_tell": 1}, "mean_difference": 0.123, "mean_absolute_difference_as_percent_of_the_mean_size": 4.5, "mean_absolute_difference_in_changes_between_members_as_percent_of_their_mean_size": 13.2}, "LDA against r²SCAN+rVV10": {"on_each_member's_sign": {"agree": 6, "disagree": 0}, "on_each_pair's_order": {"agree": 14, "disagree": 1}, "mean_difference": 0.19, "mean_absolute_difference_as_percent_of_the_mean_size": 6.9, "mean_absolute_difference_in_changes_between_members_as_percent_of_their_mean_size": 19.3}, "HSE06 against r²SCAN+rVV10": {"on_each_member's_sign": {"agree": 6, "disagree": 0}, "on_each_pair's_order": {"agree": 12, "disagree": 3}, "mean_difference": -0.2, "mean_absolute_difference_as_percent_of_the_mean_size": 7.2, "mean_absolute_difference_in_changes_between_members_as_percent_of_their_mean_size": 22.7}}}, {"quantity": "the wurtzite phase's thickness coupling kt², in %", "methods_and_checks": ["DFT, for one domain at 0 K, from structures that the learned potential PET-MAD proposed. Each functional has its own relaxations. This quantity wasn't checked against measurements in GaN."], "members": [{"member": "n = 0 (Ga48N48)", "r²SCAN+rVV10": 1.6, "r²SCAN": 1.4, "PBEsol": 1.5, "LDA": 1.7, "HSE06": 1.6}, {"member": "n = 2 (Ga44Ca2Si2N48)", "r²SCAN+rVV10": 1.8, "r²SCAN": 1.6, "PBEsol": 1.7, "LDA": 1.9, "HSE06": 1.8}, {"member": "n = 4 (Ga40Ca4Si4N48)", "r²SCAN+rVV10": 1.9, "r²SCAN": 1.6, "PBEsol": 1.8, "LDA": 2.0, "HSE06": 1.8}, {"member": "n = 6 (Ga36Ca6Si6N48)", "r²SCAN+rVV10": 2.3, "r²SCAN": 2.0, "PBEsol": 2.2, "LDA": 2.6, "HSE06": 2.1}, {"member": "n = 8 (Ga32Ca8Si8N48)", "r²SCAN+rVV10": 1.8, "r²SCAN": 1.1, "PBEsol": 1.9, "LDA": 2.5, "HSE06": 0.9}, {"member": "n = 12 (Ga24Ca12Si12N48)", "r²SCAN+rVV10": 5.5, "r²SCAN": 5.0, "PBEsol": 5.5, "LDA": 6.0, "HSE06": 5.3}], "agreement": {"margin": 0.15, "all methods": {"on_each_member's_sign": {"agree": 6, "disagree": 0}, "on_each_pair's_order": {"agree": 10, "disagree": 3, "too_close_to_tell": 2}}, "r²SCAN against r²SCAN+rVV10": {"on_each_member's_sign": {"agree": 6, "disagree": 0}, "on_each_pair's_order": {"agree": 11, "disagree": 1, "too_close_to_tell": 3}, "mean_difference": -0.367, "mean_absolute_difference_as_percent_of_the_mean_size": 14.8, "mean_absolute_difference_in_changes_between_members_as_percent_of_their_mean_size": 16.1}, "PBEsol against r²SCAN+rVV10": {"on_each_member's_sign": {"agree": 6, "disagree": 0}, "on_each_pair's_order": {"agree": 12, "disagree": 0, "too_close_to_tell": 3}, "mean_difference": -0.05, "mean_absolute_difference_as_percent_of_the_mean_size": 3.4, "mean_absolute_difference_in_changes_between_members_as_percent_of_their_mean_size": 6.2}, "LDA against r²SCAN+rVV10": {"on_each_member's_sign": {"agree": 6, "disagree": 0}, "on_each_pair's_order": {"agree": 11, "disagree": 0, "too_close_to_tell": 4}, "mean_difference": 0.3, "mean_absolute_difference_as_percent_of_the_mean_size": 12.1, "mean_absolute_difference_in_changes_between_members_as_percent_of_their_mean_size": 20.9}, "HSE06 against r²SCAN+rVV10": {"on_each_member's_sign": {"agree": 6, "disagree": 0}, "on_each_pair's_order": {"agree": 11, "disagree": 1, "too_close_to_tell": 3}, "mean_difference": -0.233, "mean_absolute_difference_as_percent_of_the_mean_size": 9.4, "mean_absolute_difference_in_changes_between_members_as_percent_of_their_mean_size": 24.6}}}, {"quantity": "the wurtzite phase's C33, in GPa", "methods_and_checks": ["DFT, for one domain at 0 K, from structures that the learned potential PET-MAD proposed. Each functional has its own relaxations. Against measurements, the stiffness of stress-free cells in r²SCAN+rVV10 had errors of −2 to +5% (5 values) in GaN."], "members": [{"member": "n = 0 (Ga48N48)", "r²SCAN+rVV10": 404.0, "r²SCAN": 399.0, "PBEsol": 382.0, "LDA": 409.0, "HSE06": 401.0}, {"member": "n = 2 (Ga44Ca2Si2N48)", "r²SCAN+rVV10": 376.0, "r²SCAN": 372.0, "PBEsol": 356.0, "LDA": 380.0, "HSE06": 375.0}, {"member": "n = 4 (Ga40Ca4Si4N48)", "r²SCAN+rVV10": 343.0, "r²SCAN": 339.0, "PBEsol": 324.0, "LDA": 346.0, "HSE06": 343.0}, {"member": "n = 6 (Ga36Ca6Si6N48)", "r²SCAN+rVV10": 320.0, "r²SCAN": 316.0, "PBEsol": 302.0, "LDA": 323.0, "HSE06": 320.0}, {"member": "n = 8 (Ga32Ca8Si8N48)", "r²SCAN+rVV10": 289.0, "r²SCAN": 282.0, "PBEsol": 273.0, "LDA": 293.0, "HSE06": 283.0}, {"member": "n = 12 (Ga24Ca12Si12N48)", "r²SCAN+rVV10": 257.0, "r²SCAN": 255.0, "PBEsol": 242.0, "LDA": 257.0, "HSE06": 259.0}], "agreement": {"margin": 1.5, "all methods": {"on_each_member's_sign": {"agree": 6, "disagree": 0}, "on_each_pair's_order": {"agree": 15, "disagree": 0}}, "r²SCAN against r²SCAN+rVV10": {"on_each_member's_sign": {"agree": 6, "disagree": 0}, "on_each_pair's_order": {"agree": 15, "disagree": 0}, "mean_difference": -4.33, "mean_absolute_difference_as_percent_of_the_mean_size": 1.3, "mean_absolute_difference_in_changes_between_members_as_percent_of_their_mean_size": 2.7}, "PBEsol against r²SCAN+rVV10": {"on_each_member's_sign": {"agree": 6, "disagree": 0}, "on_each_pair's_order": {"agree": 15, "disagree": 0}, "mean_difference": -18.3, "mean_absolute_difference_as_percent_of_the_mean_size": 5.5, "mean_absolute_difference_in_changes_between_members_as_percent_of_their_mean_size": 4.7}, "LDA against r²SCAN+rVV10": {"on_each_member's_sign": {"agree": 6, "disagree": 0}, "on_each_pair's_order": {"agree": 15, "disagree": 0}, "mean_difference": 3.17, "mean_absolute_difference_as_percent_of_the_mean_size": 1.0, "mean_absolute_difference_in_changes_between_members_as_percent_of_their_mean_size": 2.8}, "HSE06 against r²SCAN+rVV10": {"on_each_member's_sign": {"agree": 6, "disagree": 0}, "on_each_pair's_order": {"agree": 15, "disagree": 0}, "mean_difference": -1.33, "mean_absolute_difference_as_percent_of_the_mean_size": 0.6, "mean_absolute_difference_in_changes_between_members_as_percent_of_their_mean_size": 4.9}}}]}